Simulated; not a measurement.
{"formula": "Ag3AsO4", "space_group": "P-43n", "property": "barrier to an ion's migration", "of": {"ion": "Ag", "charge": 1, "mechanism": "vacancy", "path": "the easiest"}, "method": {"name": "r²SCAN in a supercell, on paths from nudged elastic bands in the learned potential PET-MAD", "program": "The DFT code, with UPET 0.3.1 and ASE 3.30 for the paths", "known_error": "For vacancies of singly charged cations in eleven crystals in our tests, plain r²SCAN missed measured barriers by 0.1 eV on average, and at worst by 0.3 eV."}, "notes": ["The barrier is the least energy, above the lowest form of one isolated vacancy, at which the hops that were found join into an endless path. The energy to make the vacancy, its binding to other defects, and zero-point motion are left out.", "The potential's own figures and the size corrections come from structures that the learned potential PET-MAD relaxed and DFT didn't. The potential was trained on r²SCAN, and has no notion of charge.", "Each energy has its own size correction, for the strain between the defect and its periodic copies, which the potential finds in a cell of 256 atoms.", "The search follows a limited number of forms and hops, and can miss a lower path.", "Fixed settings of the search for hops, unless a run says otherwise: BFGS relaxes the defect's forms to 0.015 eV/Å or for 150 steps, whichever comes first. Each hop is first relaxed halfway along, in up to 5 of the roomiest ways past the atoms in between. Only hops that may bear on a barrier, and a few more, get a band, by one of those ways. Another way gets one only if its middle lies below that band's top, so a lower way can be missed. A band starts with 5 to 9 images between its ends, and has springs of 1 eV/Å² and the improved tangent. FIRE moves it to 0.3 eV/Å or for 25 steps, and then, with its top image climbing and looser limits for the others, to 0.04 eV/Å or for 80 steps. A band that passes a resting place is split there. A top image that hasn't settled is then moved on its own, by BFGS. A hop is given up if its ends relax to other places, if over 0.12 eV/Å is left on its top image, or if an atom jumps over 2.2 Å between images. In a larger cell BFGS relaxes each form and saddle to 0.01 eV/Å or for 110 steps, with a saddle kept from moving along its band. Any band still running 120 minutes into the search is stopped, and so is any relaxation at 180 minutes.", "Fixed settings of DFT's correction of a hop: it takes up to 10 quasi-Newton steps, which start from the potential's force constants and move no atom over 0.2 Å. They end once the next is predicted to change the energy by under 0.02 eV, or 0.06 after the last that is allowed, and that change is added. A saddle whose first forces reach 0.15 eV/Å (rms) is also tested by a step off it, if any step is left.", "The remaining notes are on the crystal's structure and ground state.", "A real form can lie above another if it is made at high pressure or temperature. DFT can also misrank two forms, as r²SCAN puts rutile above anatase, and hcp Co above bcc.", "r²SCAN puts Cu's and Ag's filled d levels too high, so such a compound's gap is typically 0.8 to 1.5 eV too narrow, and can close."], "caution": "Some of these results are doubtful; see the notes after them.", "values": {"barrier_eV": 0.07, "path_crosses_the_crystal": "along ⟨100⟩, or along a like direction in a separate row", "hops_calculated_in_DFT": [{"between": "two Ag sites", "length_Å": 3.07, "direction": "along ⟨100⟩", "saddle_above_the_lowest_form_eV": 0.07}], "neighbours_of_the_moving_ion": {"at_the_limiting_saddle": "4 O at 2.36 to 2.71 Å, 3 more O at 3.04 to 3.10 Å and 2 As at 3.10 Å", "nearest_other_atom_there": "O at 3.15 Å", "nearest_O_there_had_they_not_moved": "2.43 to 2.56 Å", "nearest_O_when_it_is_on_its_lattice_site": "4 at 2.37 Å"}, "size_correction_in_the_barrier_eV": -0.02, "by_the_learned_potential_alone": {"barrier_eV": 0.09, "energies_along_the_limiting_hop_without_size_correction_eV": [0.01, 0.02, 0.03, 0.09, 0.1, 0.06, 0.01], "limiting_hop_bows_by_Å": 0.0}}, "structure": {"cell": {"a": 6.139}, "sites": [["Ag", "6c", 0.25, 0.5, 0], ["As", "2a", 0, 0, 0], ["O", "8e", 0.1601, 0.1601, 0.1601]], "relaxed_in": "r²SCAN", "starting_structure": "a calculated one from the Materials Project"}, "ground_state": {"method": "r²SCAN", "program": "dft", "energy_above_hull_meV_per_atom": 9, "magnetic_order": "none"}, "notes_on_the_results": {"notes": ["The supercell has 64 atoms and repeats every 10.6 Å, with the crystal's lattice held. The vacancy is made by removing Ag⁺, against a uniform background charge, so no polaron goes with it. The crystal's gap is too narrow to tell whether the vacancy keeps that charge, or passes some of it to the bands.", "In PET-MAD the perfect supercell is slightly unstable: relaxed from small random shifts, its atoms end up to 0.34 Å from their sites, and its energy falls by 3.4 meV per atom, or 0.22 eV in all. The hops are those of the distorted supercell, with one of each kind standing for the rest.", "On the potential's vacancy and saddle, r²SCAN found forces of 0.07 eV/Å (rms). Relaxing them in r²SCAN moved atoms by up to 0.09 Å. That took 1 step for the vacancy and 1 step for the saddle.", "Of 2 candidate hops, the potential has a finished band for each. With no correction for the cell's size, it has the limiting hop's top at 0.10 eV. The lowest hop that this calculation left to the potential is one of 3.76 Å along ⟨211⟩, with its top at 0.27 eV.", "Joining hops into one network in all three directions takes 0.28 eV, by a calculation that rests partly on structures which only the potential relaxed.", "In the supercell the potential has 0.10 eV for the saddle that limits its own easiest path, and on the same structures, with no atom moved, a second potential, PET-OMat, has 0.08 eV.", "The remaining notes are on the crystal's structure and ground state.", "The crystal lies 9 meV per atom above another structure of this formula, one built by analogy with a form of Ag₃VO₄, in space group C2/c."]}, "run_times": {"this_property": ["The learned potential PET-MAD, relaxations and nudged elastic bands for a vacancy's hops, then single points of the smaller cell in PET-OMat (63 atoms, at least 2 paths, minima and saddles relaxed again with 255 atoms): 2.2 min on 16 vCPUs (Intel Xeon).", "The learned potential PET-MAD, finite-difference Hessian to precondition DFT's steps, 2 runs (63 atoms): 43 to 44 s each on 4 vCPUs (Intel Xeon).", "r²SCAN single point, 4 runs (63 atoms, 4×4×4 k-mesh, charged cell): 2.8 to 3.6 min each on 16 vCPUs (AMD EPYC), summing to 12 min.", "Together these used 4.0 vCPU-hours."]}}